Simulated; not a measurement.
{"subject": "GaAs with Pb on 6.25% of the Ga sites (1.4×10²¹ cm⁻³)", "series": ["Dopants on 6.25% of the Ga sites of GaAs (1.4×10²¹ cm⁻³)", "Pb on Ga in GaAs"], "host": {"name": "GaAs", "space_group": "F-43m", "conventional_vectors_ang": {"a": [5.668, 0.0, 0.0], "b": [0.0, 5.668, 0.0], "c": [0.0, 0.0, 5.668]}, "about": "Its lattice was relaxed beforehand in our DFT code, with r²SCAN.", "conduction_edge_at": "Γ", "valence_edge_at": "Γ"}, "cell": {"about": "One neutral dopant in a periodic cell with the undoped lattice, so the dopants form an ordered array, all of them substitutional, with no pairs, clusters or compensating defects. It doesn't show whether so much can be dissolved, or how much of it would be active in a real sample. In particular, one neutral dopant can't form a negative DX centre by taking another's electron.", "formula": "Ga15As16Pb", "nearest_dopants_apart_ang": 9.8, "vectors_ang": [[-5.668, 5.668, 5.668], [5.668, -5.668, 5.668], [5.668, 5.668, -5.668]]}, "structure": {"method": "r²SCAN in VASP 6.6.1 (our patched build), on a k-mesh of 3×3×3, through Γ, with our own optimiser. PBEsol first relaxed 6 starts with no symmetry in a cell of 64 atoms: the dopant on its site, with its neighbours moved out or in, with a bond broken in either of two ways, and shaken. r²SCAN then relaxed the lowest few there, each with the symmetry that it nearly had, and the best once more with no symmetry and a bond stretched. The lowest, and up to three others that might be lower at this concentration, were then relaxed in this cell. A form with less symmetry is taken only if it's lower by about 0.03 eV. In r²SCAN, a dopant whose valence differs from the replaced atom's began with a moment, and unless one is given lost it, or was lower without it. A hybrid's own relaxation, which wasn't run, might trap a carrier that this leaves free. On a k-mesh of 6×6×6, shifted off Γ, the best form's forces were large, so it was relaxed again there.", "site": "Ga site, beside 4 As", "point_group": "-43m", "keeps_the_site's_symmetry": true, "dopant's_move_ang": 0.0, "bonds_ang": ["As 2.725", "As 2.725", "As 2.725", "As 2.725"], "moment_bohr_magnetons": 0.68, "the_replaced_atom's_bonds_ang": ["As 2.454", "As 2.454", "As 2.454", "As 2.454"], "atoms_near_the_dopant_ang": ["Pb 0.000 0.000 0.000", "As 1.573 -1.573 -1.573", "As -1.573 1.573 -1.573", "As -1.573 -1.573 1.573", "As 1.573 1.573 1.573", "Ga 0.002 -2.877 2.877", "Ga 0.002 2.877 -2.877", "Ga -2.877 0.002 2.877", "Ga 2.877 2.877 -0.002", "Ga 2.877 -0.002 2.877", "Ga -2.877 2.877 0.002", "Ga -0.002 2.877 2.877", "Ga -0.002 -2.877 -2.877", "Ga 2.877 0.002 -2.877", "Ga 2.877 -2.877 0.002", "Ga -2.877 -0.002 -2.877", "Ga -2.877 -2.877 -0.002"]}, "lattice_strain": {"method": "r²SCAN in VASP 6.6.1 (our patched build): the doped cell's stress, less the undoped cell's and corrected for the plane waves' cutoff and the forces left on its atoms, over the host's stiffness. This is the strain that would free the cell, to first order, averaged over the dopant's orientations. It includes the free carriers' own effect. The bands below are at the undoped lattice, and the gap's further change is the undoped host's under this strain, in r²SCAN.", "known_error": "Against measured lattices, for 17 dopants in Si, Ge, diamond, GaAs, GaSb and two oxides, the median error in the strain over the dopants' density was 0.25 Å³, or 9%, with every sign right, which passed our check. In those oxides, Nb's in SrTiO₃ was 1% too large, and Sn's in In₂O₃ 37% too small. It has no layered host.", "mean_linear_strain_percent": 0.98, "linear_strain_over_the_dopants'_density_ang3": 7.14, "gap's_further_change_eV": -0.235}, "bands": {"method": "Each method is a self-consistent run in VASP 6.6.1 (our patched build) on the structure above, with a Gaussian smearing of 0.08 eV and no spin–orbit coupling. Our own script unfolds its orbitals by projecting them on the host's Bloch states. A doped cell's band edge is where most of the weight of the host's edge state has gone, so the dopant's own states may lie in the gap beyond it. Where the dopant splits degenerate states, an edge or valley is the mean of those that fold onto one k-point of the cell. Changes are from the same cell with no dopant, and an edge's own shift is against the mean potential at the cores of the host's atoms beyond the dopant's neighbours. A share on an atom is that of the weight within all the atoms' spheres. Carriers count as free where over half of their orbital (or 35%, if that gives a whole number of them) lies on the host's few states nearest the edge, or nearly all on its nearest dozen, and the edge itself holds some. Two filled orbitals that share one such state evenly count as one. The plane waves reach 430 eV, with the PAW files As_GW, Ga_d_GW and Pb_d_GW. HSE06 takes Pb_d for the dopant. Levels are from the doped cell's valence edge, and their ranges are over the k-points that were run. The dopant's own are the states with over a quarter of their weight on it, within the energies that were looked at. For these levels, an edge that isn't well defined is taken as the undoped cell's, aligned by the potential at the cores, or, in a cell with no free carriers or partly filled band, as its lowest empty level, if that is higher.", "known_error": "Which of a dopant's carriers are bound, and its own levels, weren't checked against measurements, and one dopant in a cell can't be a mixture of charge states. Mo on 6.25% of In₂O₃'s In sites has no free electrons here in HSE06, though measured Mo-doped films have 2 to 5×10²⁰ cm⁻³. In our tests on F in ZnO and Al in Si, a cutoff of 620 eV with finer grids moved the meta-GGAs' change of gap, Fermi level and mass by at most 1%. For Al in 54 atoms of Si, a finer k-mesh moved HSE06's by 3%, 1% and under 1%. The array's shape matters. For 147 dopants in two shapes of cell, scaled to one concentration, r²SCAN's change of gap differed by a median of 0.012 eV (28% of it), and for one in ten by over 0.04 eV, or more than its own size. ", "HSE06, a screened hybrid": {"k_mesh": "2×2×2, shifted off Γ", "spin": "It was started with a moment, and the array's moments are all parallel. An edge's level is the two spins' mean.", "outcome": "The dopant mixes so strongly with the host's conduction band that its electrons are neither clearly free nor clearly bound, so they are given no number, Fermi level or mass.", "moment_bohr_magnetons": {"in_the_dopant's_sphere": 0.11, "in_its_neighbours'": 0.34}, "undoped_gap_eV": 1.3, "conduction_edge": {"note": "It isn't well defined, since the dopant spreads its weight over levels that lie well apart.", "split_in_the_majority_spin_between": [{"shift_eV": -0.554, "weight_percent": 46}, {"shift_eV": 0.16, "weight_percent": 52}]}, "valence_edge": {"shift_eV": 0.001, "weight_kept_percent": 96, "on_the_dopant_percent": 2.4, "minority_spin_over_majority_eV": 0.045}, "gap_between_the_cell's_filled_and_empty_bands_at_the_k_points_run_eV": -0.222, "next_valleys": [{"band": "conduction", "at": "L", "from_the_edge_when_undoped_eV": 0.414, "change_eV": null}], "impurity_bands_in_the_gap": [{"spin": "majority", "range_at_its_few_k_points_eV": [0.62, 1.31], "on_the_dopant_percent": 23, "on_its_neighbours_percent": 48, "can_hold_electrons": 1}], "energies_looked_at_eV": [-0.8, 4.8], "notes": ["The cell's own gap is negative, as its filled and empty bands overlap.", "Its k-mesh is too coarse to give a wide band's mean level or filling, and may part one such band into several entries."]}, "r²SCAN, a meta-GGA": {"k_mesh": "6×6×6, shifted off Γ", "spin": "It was started with a moment, and the array's moments are all parallel. An edge's level is the two spins' mean.", "outcome": "The dopant mixes so strongly with the host's conduction band that its electrons are neither clearly free nor clearly bound, so they are given no number, Fermi level or mass.", "moment_bohr_magnetons": {"cell": 0.67, "in_the_dopant's_sphere": 0.09, "in_its_neighbours'": 0.25}, "conduction_edge": {"note": "It isn't well defined, since the dopant spreads its weight over levels that lie well apart.", "split_in_the_majority_spin_between": [{"shift_eV": -0.319, "weight_percent": 65}, {"shift_eV": 0.219, "weight_percent": 34}]}, "valence_edge": {"shift_eV": -0.004, "weight_kept_percent": 96, "on_the_dopant_percent": 2.3, "minority_spin_over_majority_eV": 0.023}, "next_valleys": [{"band": "conduction", "at": "L", "from_the_edge_when_undoped_eV": 0.411, "change_eV": null}]}, "TASK, a meta-GGA made for band gaps": {"k_mesh": "6×6×6, shifted off Γ", "spin": "It was started with a moment, and the array's moments are all parallel. An edge's level is the two spins' mean.", "outcome": "The dopant mixes so strongly with the host's conduction band that its electrons are neither clearly free nor clearly bound, so they are given no number, Fermi level or mass.", "moment_bohr_magnetons": {"cell": 0.83, "in_the_dopant's_sphere": 0.13, "in_its_neighbours'": 0.35}, "conduction_edge": {"note": "It isn't well defined, since the dopant spreads its weight over levels that lie well apart.", "split_in_the_minority_spin_between": [{"shift_eV": -0.368, "weight_percent": 55}, {"shift_eV": 0.198, "weight_percent": 43}]}, "valence_edge": {"shift_eV": 0.015, "weight_kept_percent": 96, "on_the_dopant_percent": 2.2, "minority_spin_over_majority_eV": 0.044}, "next_valleys": [{"band": "conduction", "at": "L", "from_the_edge_when_undoped_eV": 0.34, "change_eV": null}], "impurity_bands_in_the_gap": [{"spin": "majority", "mean_eV": 1.25, "range_eV": [0.71, 1.38], "filled_percent": 92, "on_the_dopant_percent": 27, "on_its_neighbours_percent": 48, "can_hold_electrons": 1}], "dopant's_own_levels": [{"shell": "s", "lies": "in the gap", "spin": "majority", "mean_eV": 1.25, "range_eV": [0.88, 1.38], "filled_percent": 91, "on_the_dopant_percent": 27}], "energies_looked_at_eV": [-0.8, 4.9]}, "LAK, a meta-GGA made for gaps and bonding": {"k_mesh": "6×6×6, shifted off Γ", "spin": "It was started with a moment, and the array's moments are all parallel. An edge's level is the two spins' mean.", "outcome": "The dopant mixes so strongly with the host's conduction band that its electrons are neither clearly free nor clearly bound, so they are given no number, Fermi level or mass.", "moment_bohr_magnetons": {"cell": 0.91, "in_the_dopant's_sphere": 0.13, "in_its_neighbours'": 0.38}, "conduction_edge": {"note": "It isn't well defined, since the dopant spreads its weight over levels that lie well apart.", "split_in_the_majority_spin_between": [{"shift_eV": -0.599, "weight_percent": 39}, {"shift_eV": 0.096, "weight_percent": 59}]}, "valence_edge": {"shift_eV": 0.011, "weight_kept_percent": 96, "on_the_dopant_percent": 2.6, "minority_spin_over_majority_eV": 0.036}, "gap_between_the_cell's_filled_and_empty_bands_at_the_k_points_run_eV": -0.255, "next_valleys": [{"band": "conduction", "at": "L", "from_the_edge_when_undoped_eV": 0.276, "change_eV": null}], "impurity_bands_in_the_gap": [{"spin": "majority", "mean_eV": 1.19, "range_eV": [0.65, 1.32], "filled_percent": 96, "on_the_dopant_percent": 27, "on_its_neighbours_percent": 47, "can_hold_electrons": 1}], "dopant's_own_levels": [{"shell": "s", "lies": "in the gap", "spin": "majority", "mean_eV": 1.19, "range_eV": [0.82, 1.32], "filled_percent": 96, "on_the_dopant_percent": 27}], "energies_looked_at_eV": [-0.8, 4.6], "notes": ["The cell's own gap is negative, as its filled and empty bands overlap."]}}, "run_times": ["PBEsol relaxation of a doped cell in VASP, 6 runs (64 atoms): 248 to 477 s each on 8 vCPUs (AMD EPYC, Intel Xeon).", "r²SCAN relaxation of a doped cell in VASP, 3 runs (32 to 64 atoms): 743 to 8,947 s each on 32 vCPUs (AMD EPYC, Intel Xeon).", "r²SCAN relaxation of a doped cell in VASP (32 atoms): 871 s on 8 vCPUs (AMD EPYC).", "r²SCAN bands of the doped cell in VASP (32 atoms): 863 s on 16 vCPUs (AMD EPYC).", "r²SCAN relaxation of a doped cell in VASP (32 atoms): 302 s on 16 vCPUs (AMD EPYC).", "r²SCAN stress of the doped cell in VASP, 2 runs (32 atoms): 1,451 to 3,077 s each on 16 vCPUs (AMD EPYC, Intel Xeon).", "r²SCAN stress of the undoped cell in VASP (32 atoms): 564 s on 16 vCPUs (Intel Xeon).", "r²SCAN bands of the doped cell in VASP (32 atoms): 805 s on 32 vCPUs (AMD EPYC).", "r²SCAN bands of the undoped cell in VASP (32 atoms): 415 s on 32 vCPUs (AMD EPYC).", "TASK bands of the doped cell in VASP (32 atoms): 596 s on 32 vCPUs (Intel Xeon).", "TASK bands of the undoped cell in VASP (32 atoms): 639 s on 32 vCPUs (AMD EPYC).", "LAK bands of the doped cell in VASP (32 atoms): 789 s on 32 vCPUs (AMD EPYC).", "LAK bands of the undoped cell in VASP (32 atoms): 576 s on 32 vCPUs (AMD EPYC).", "HSE06 bands of the doped cell in VASP (32 atoms): 1,934 s on 32 vCPUs (Intel Xeon).", "HSE06 bands of the undoped cell in VASP (32 atoms): 886 s on 32 vCPUs (AMD EPYC).", "HSE06 bands of the undoped cell with carriers in a uniform background in VASP (32 atoms): 1,228 s on 32 vCPUs (AMD EPYC)."]}